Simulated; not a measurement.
{"reaction": "[Hg(C₂H₃N₃)(H₂O)₅]²⁺ + C₂H₃N₃ ⇌ [Hg(C₂H₃N₃)₂(H₂O)₃]²⁺ + 2 H₂O", "what": "Binding of C₂H₃N₃, to give Hg(II) with 2 × 1,2,4-triazole, at a net charge of +2", "ligand": {"name": "1,2,4-triazole", "as_a_neutral_molecule": "C₂H₃N₃", "SMILES_without_its_movable_protons,_and_with_its_donors_numbered": "c1[n:3]c[n-:1][n:2]1"}, "about": "An equilibrium in water at 25 °C and infinite dilution, of the sort that decides what wet etches, cleans and polishes dissolve and keep in solution. A complex here has one central atom, and is given in its lowest form found, with whatever number of bound waters that has. Ions and ligands are crossed to fill series, so many of these species would really precipitate, polymerise or react further, or form too slowly to be seen, and none of that is considered.", "series": ["Binding of C₂H₃N₃, to give M(II) with 2 × 1,2,4-triazole, at a net charge of +2", "Binding of L, with a charge of 0, to give Hg(II) with 2 × L, at a net charge of +2", "Binding of C₂H₃N₃, to give Hg(II) with n × 1,2,4-triazole, at a net charge of +2"], "method": {"solvent": "There are two models of the water, both inside a continuum. The fuller one gives each solute 12 explicit outer waters, beyond any that are bound to its centre. The other has no outer waters. The continuum has no hydrogen bonds, and hydrates small or highly charged ions too weakly, so without outer waters a reaction that neutralises charge is often too favourable by many powers of ten.", "structures": "The learned potential OrbMol-v2, with a cheap continuum and corrections from DFT, searched the number of bound waters, the donors, the protons' places, the shape and the conformation. The lowest forms were then relaxed in B3LYP-D4 by PySCF, in C-PCM water with SMD's radii, with def2-SVP on H to F, def2-TZVP on heavier atoms (less the main groups' f functions), and diffuse functions on N, chalcogens and halogens. They were ranked by their free energy in ωB97M-V, the main method, less 8 kJ/mol for each bound water, which is our estimate of its gain from outer waters. The lowest was given outer waters, as were any close second and any likely form with one or two more bound waters, which may last only among outer ones. The lowest of those was then taken, by that method and the potential's vibrations, or by DFT's own where those were in doubt. It's used in every method. The model with no outer waters uses the form from which that cluster was begun, which needn't be its own lowest. Except under its clusters, a species is described below as it is with no outer waters.", "outer_waters": "The learned potential searched about 250 arrangements of the outer waters on that form, and B3LYP-D4 relaxed the whole of the likeliest cluster in which the solute keeps its protons and ligands. Its vibrations are from one-sided differences of DFT's forces, less the potential's estimate of their anharmonic error. A solute X has the chemical potential of X(H₂O)₁₂, less that of (H₂O)₁₂ at a twelfth of the liquid's concentration. One minimum so stands for the liquid's many arrangements. Bound waters may come off as it relaxes, which leaves more than 12 outer ones, and those further ones are subtracted at water's own chemical potential. The solute's conformation isn't searched again among the waters, so it may keep an inner hydrogen bond that they would really open. A free ligand, or an ion with only water's ligands, usually has the mean of two or three independent searches. Any CCSD(T) value with outer waters is ωB97M-V's, plus what CCSD(T) changes in the reaction without them, in which each proton is for this counted as H₃O⁺ less H₂O. There is none if a species has another form among the waters.", "free_energies": "All methods share the terms for nuclear motion: a rigid rotor with B3LYP-D4's unscaled harmonic vibrations, from differences of its forces, with Grimme's free-rotor entropy for modes under about 100 cm⁻¹. Small imaginary wavenumbers, which waters' nearly free turns often give, count as real. The terms include the spin's multiplicity and the symmetry number, which for a complex and its clusters is that of its donors on the nearest ideal polyhedron, halved if it's chiral and its ligand isn't. A linear complex has the whole molecule's, if that is larger. Other forms, conformers and orbital degeneracy aren't counted. Solutes are at 1 mol/L, and water is the pure liquid.", "energies": "Final energies are single points by PySCF, in the def2-TZVPD basis with density fitting, in SMD's continuum of water at 25 °C, with SMD18's radii for Br and I and at least 2 Å for each metal. Elements past Kr have def2's scalar-relativistic core potentials, and there is no other relativity, no spin–orbit coupling and no counterpoise correction. The second continuum is C-PCM, with 1.2 times the van der Waals radii (1.32 Å for H, and at least 2.4 Å for metals) and no surface tensions. The values in a vacuum are on the same structures. There most ions with two or more negative charges don't bind their last electrons, which only the basis holds in. CCSD(T) is a composite estimate of its basis limit in a vacuum, with ωB97M-V's solvation energy added: Hartree–Fock in quadruple zeta, MP2's correlation extrapolated from triple and quadruple zeta (both by PySCF), and Psi4's DLPNO-CCSD(T) less its local MP2 in triple zeta, with its normal cut-offs, but for a tight one on pairs and looser ones on triples. The bases are jun-cc-pV(n+d)Z for H, B to F and Al to Cl, cc-pwCVnZ for the d block, and aug-cc-pwCVnZ less its highest diffuse shell for the heavier p block, with core potentials from Cu on. The d block's outer cores and the heavier p block's d shells are correlated, and other cores are frozen. On 14 small reactions of ours, the local approximation was 0.014 eV (0.6% of their mean size) from canonical CCSD(T) on average, and at most 0.04 eV (3%), and bound every complex a little too weakly.", "water": "With outer waters, a water molecule's chemical potential is the step from (H₂O)₁₂ to (H₂O)₁₃, by the means of about 16 searches of each. Without them, it's that of one molecule in the continuum, at 55.34 mol/L.", "properties": "Charges, spins and Wiberg's bond orders are of ωB97M-V's orbitals in SMD, in intrinsic atomic orbitals that are built on the free atoms' Hartree–Fock orbitals. The frontier levels are that calculation's too, where the lowest empty one is often a diffuse state, and the dipole is about the centre of mass.", "tests": "Of 464 species that were searched again with twice the starts, 13 came out over 14 kJ/mol lower with outer waters, which is 2.5 powers of ten in a constant, and 13 as much higher. The largest fall was 25 kJ/mol. Of 925 searches of outer waters on ions that had several, 1 ended over 25 kJ/mol above their middle one, or the lower of two. Such a stray is left out, but wouldn't be noticed in a complex with a ligand, which nearly always has only one. In 189 reactions with no outer waters, ωB97M-V/def2-QZVPPD was 2.9 kJ/mol from the main method on average (4.2% of their free energies' mean size). In 189 reactions with no outer waters, ωB97M-V by Psi4 was 0.9 kJ/mol from the main method on average (1.3% of their free energies' mean size).", "runs": "The runs below include those on rival forms, whose warnings needn't apply to the forms that are used."}, "doubts": ["Some of these results are doubtful; see the notes after them."], "results": [{"model": "with 12 outer waters", "equation": "[Hg(C₂H₃N₃)(H₂O)₅]²⁺ + C₂H₃N₃ ⇌ [Hg(C₂H₃N₃)₂(H₂O)₃]²⁺ + 2 H₂O", "known_error": "Against 553 binding constants that were measured, or follow from measured constants, ωB97M-V's values with 12 outer waters were 2.5 powers of ten off on average (50% of their mean size), with a mean error of +1.8. The other methods' average misses were: PBE0-D3(BJ) 3.3, r²SCAN-D4 2.9, CCSD(T) 2.5 (on 131). Between like-charged cases that differ only in the ion or the ligand, the 2741 changes were off by 67% of their measured mean size, and 92% of the 1754 of a power of ten or more had the right sign. Within one oxidation state, the 2708 changes were off by 67% of their measured mean size, and 92% of the 1736 of a power of ten or more had the right sign. The check of ωB97M-V, whose marks were 2 powers of ten, 50% and 85%, was missed. For the 270 with a ligand that we class, like this one, as binding by one donor, the mean error was +0.3, with a standard deviation of 1.9. For the 78 with this case's charges, the mean error was +2.4, with a standard deviation of 1.8. For the 16 with this ion, the mean error was +0.4, with a standard deviation of 3.3. Too few have this ligand to give an error for those.", "scatter": "Independent searches of one solute's outer waters scatter by about 6 kJ/mol, which here is a standard deviation of about 1.5 in the value.", "log₁₀ K of binding": {"ωB97M-V": 6.2, "PBE0-D3(BJ)": 5.6, "r²SCAN-D4": 5.2, "CCSD(T)": 9.1}, "agreement": "The 4 methods agree in sign, and span 3.9, or 63% of ωB97M-V's value. They share the structures and the model of the water, whose errors aren't in that spread."}, {"model": "with no outer waters", "equation": "[Hg(C₂H₃N₃)(H₂O)₅]²⁺ + C₂H₃N₃ ⇌ [Hg(C₂H₃N₃)₂(H₂O)₃]²⁺ + 2 H₂O", "known_error": "Against 553 binding constants that were measured, or follow from measured constants, ωB97M-V's values with no outer waters were 9.3 powers of ten off on average (185% of their mean size), with a mean error of +9.3. The other methods' average misses were: PBE0-D3(BJ) 10.0, r²SCAN-D4 10.1, LC-ωPBE-D3(BJ) 10.4, CCSD(T) 9.1 (on 188). Between like-charged cases that differ only in the ion or the ligand, the 2741 changes were off by 121% of their measured mean size, and 93% of the 1754 of a power of ten or more had the right sign. Within one oxidation state, the 2708 changes were off by 120% of their measured mean size, and 93% of the 1736 of a power of ten or more had the right sign. The check of ωB97M-V, whose marks were 2 powers of ten, 50% and 85%, was missed. For the 270 with a ligand that we class, like this one, as binding by one donor, the mean error was +6.9, with a standard deviation of 5.1. For the 78 with this case's charges, the mean error was +4.3, with a standard deviation of 3.5. For the 16 with this ion, the mean error was +5.6, with a standard deviation of 5.1. Too few have this ligand to give an error for those.", "log₁₀ K of binding": {"ωB97M-V": 5.9, "PBE0-D3(BJ)": 7.7, "r²SCAN-D4": 5.7, "LC-ωPBE-D3(BJ)": 8.6, "CCSD(T)": 8.7}, "agreement": "The 5 methods agree in sign, and span 3.0, or 51% of ωB97M-V's value. They share the structures and the model of the water, whose errors aren't in that spread.", "in_another_continuum": {"ωB97M-V in C-PCM": 5.7}}], "free_energy's_parts_kJ_per_mol": {"ωB97M-V energy in a vacuum": -48.2, "ωB97M-V SMD solvation": 18.3, "B3LYP-D4 nuclear motion, with spin and symmetry": -3.8, "total with no outer waters": -33.7, "ωB97M-V change to the model with outer waters": -1.8, "total with 12 outer waters": -35.5}, "species": [{"species": "[Hg(C₂H₃N₃)(H₂O)₅]²⁺", "spin": "singlet", "coordination_number": 6, "shape": "octahedral", "opposite_each_other": ["H₂O and H₂O", "H₂O and H₂O", "H₂O and ring N (like atom 1) of C₂H₃N₃"], "bonds_to_the_centre": [{"donor": "ring N (like atom 1) of C₂H₃N₃", "B3LYP-D4_lengths_Å": [2.183], "ωB97M-V_bond_orders": [0.3]}, {"donor": "H₂O", "B3LYP-D4_lengths_Å": [2.29, 2.49, 2.529, 2.535, 2.622], "ωB97M-V_bond_orders": [0.17, 0.08, 0.07, 0.07, 0.06]}], "ωB97M-V_charges_e": {"Hg": 1.49, "C₂H₃N₃": 0.25, "H₂O, on average": 0.05}, "the_ligands'_movable_protons_are_on": {"ring N (like atom 3)": 1}, "most_positive_proton": {"on": "O", "ωB97M-V_charge_e": 0.44, "B3LYP-D4_bond_length_Å": 0.973}, "ωB97M-V_levels_eV": {"highest filled": -10.882, "lowest empty": -0.084}, "ωB97M-V_dipole_D": 8.59, "ωB97M-V_SMD_solvation_energy_kJ_per_mol": -817.4, "CCSD_T1_diagnostic": 0.0128, "B3LYP-D4_zero_point_energy_kJ_per_mol": 474.7, "symmetry_number": 4, "searched": {"relaxations by the learned potential": 176, "constitutions ranked by DFT": 26, "forms that DFT began to relax": 9}, "other_forms": [{"form": "[Hg(C₂H₃N₃)(H₂O)₄]²⁺", "spin": "singlet", "shape": "trigonal bipyramidal", "donors": {"ring N (like atom 1) of C₂H₃N₃": 1, "H₂O": 4}, "the_ligands'_movable_protons_are_on": {"ring N (like atom 3)": 1}, "free_energy_above_it_with_no_outer_waters_kJ_per_mol": {"ωB97M-V": -1.3, "PBE0-D3(BJ)": -2.8, "r²SCAN-D4": 1.8, "LC-ωPBE-D3(BJ)": -5.4}}, {"form": "[Hg(C₂H₃N₃)(H₂O)₃]²⁺", "spin": "singlet", "shape": "tetrahedral", "donors": {"ring N (like atom 3) of C₂H₃N₃": 1, "H₂O": 3}, "the_ligands'_movable_protons_are_on": {"ring N (like atom 1)": 1}, "free_energy_above_it_with_no_outer_waters_kJ_per_mol": {"ωB97M-V": -2.1, "PBE0-D3(BJ)": -4.9, "r²SCAN-D4": 4.9, "LC-ωPBE-D3(BJ)": -11.8}}], "forms_compared_with_outer_waters": {"about": "Each is from its own search, and as DFT left it. Their free energies are by ωB97M-V and the learned potential's vibrations, and are unsure by about 10 kJ/mol. ", "forms": [{"form": "[Hg(C₂H₃N₃)(H₂O)₅]²⁺", "spin": "singlet", "shape": "octahedral", "donors": {"ring N (like atom 1) of C₂H₃N₃": 1, "H₂O": 5}, "the_ligands'_movable_protons_are_on": {"ring N (like atom 3)": 1}, "free_energy_kJ_per_mol": 0}, {"form": "[Hg(C₂H₃N₃)(H₂O)₄]²⁺", "spin": "singlet", "shape": "square pyramidal", "donors": {"ring N (like atom 1) of C₂H₃N₃": 1, "H₂O": 4}, "the_ligands'_movable_protons_are_on": {"ring N (like atom 3)": 1}, "free_energy_kJ_per_mol": 6}]}, "its_clusters_with_outer_waters": [{"hydrogen_bonds_given_to_the_outer_waters": 10, "hydrogen_bonds_taken_from_them": 5, "ωB97M-V_charge_on_them_e": 0.43, "B3LYP-D4_bonds_to_the_centre_Å": {"ring N (like atom 1) of C₂H₃N₃": [2.184], "H₂O": [2.224, 2.512, 2.547, 2.574, 2.75]}, "ωB97M-V_chemical_potential_less_that_with_no_outer_waters_kJ_per_mol": -17.0}]}, {"species": "C₂H₃N₃", "spin": "singlet", "the_ligands'_movable_protons_are_on": {"ring N (like atom 1)": 1}, "most_positive_proton": {"on": "N", "ωB97M-V_charge_e": 0.378, "B3LYP-D4_bond_length_Å": 1.02}, "ωB97M-V_most_negative_donor's_charge_e": -0.51, "ωB97M-V_levels_eV": {"highest filled": -10.079, "lowest empty": 1.347}, "ωB97M-V_dipole_D": 4.02, "ωB97M-V_SMD_solvation_energy_kJ_per_mol": -46.5, "CCSD_T1_diagnostic": 0.0138, "B3LYP-D4_zero_point_energy_kJ_per_mol": 157.5, "symmetry_number": 1, "searched": {"relaxations by the learned potential": 132, "constitutions ranked by DFT": 2, "forms that DFT began to relax": 2}, "its_clusters_with_outer_waters": [{"hydrogen_bonds_given_to_the_outer_waters": 1, "hydrogen_bonds_taken_from_them": 3, "ωB97M-V_charge_on_them_e": -0.1, "ωB97M-V_chemical_potential_less_that_with_no_outer_waters_kJ_per_mol": 20.5}, {"hydrogen_bonds_given_to_the_outer_waters": 1, "hydrogen_bonds_taken_from_them": 3, "ωB97M-V_charge_on_them_e": -0.1, "ωB97M-V_chemical_potential_less_that_with_no_outer_waters_kJ_per_mol": 21.4}, {"hydrogen_bonds_given_to_the_outer_waters": 1, "hydrogen_bonds_taken_from_them": 2, "ωB97M-V_charge_on_them_e": -0.1, "ωB97M-V_chemical_potential_less_that_with_no_outer_waters_kJ_per_mol": 20.8}]}, {"species": "[Hg(C₂H₃N₃)₂(H₂O)₃]²⁺", "spin": "singlet", "coordination_number": 5, "shape": "distorted square pyramidal", "opposite_each_other": ["H₂O and H₂O", "ring N (like atom 1) of C₂H₃N₃ and ring N (like atom 3) of C₂H₃N₃"], "bonds_to_the_centre": [{"donor": "ring N (like atom 3) of C₂H₃N₃", "B3LYP-D4_lengths_Å": [2.091], "ωB97M-V_bond_orders": [0.36]}, {"donor": "ring N (like atom 1) of C₂H₃N₃", "B3LYP-D4_lengths_Å": [2.102], "ωB97M-V_bond_orders": [0.35]}, {"donor": "H₂O", "B3LYP-D4_lengths_Å": [2.596, 2.651, 2.789], "ωB97M-V_bond_orders": [0.04, 0.04, "under 0.03"]}], "ωB97M-V_charges_e": {"Hg": 1.42, "C₂H₃N₃, on average": 0.27, "H₂O, on average": 0.01}, "the_ligands'_movable_protons_are_on": {"ring N (like atom 1)": 1, "ring N (like atom 3)": 1}, "most_positive_proton": {"on": "O", "ωB97M-V_charge_e": 0.424, "B3LYP-D4_bond_length_Å": 0.971}, "ωB97M-V_levels_eV": {"highest filled": -10.996, "lowest empty": 0.364}, "ωB97M-V_dipole_D": 6.49, "ωB97M-V_SMD_solvation_energy_kJ_per_mol": -783.9, "CCSD_T1_diagnostic": 0.0135, "B3LYP-D4_zero_point_energy_kJ_per_mol": 512.0, "symmetry_number": 1, "searched": {"relaxations by the learned potential": 264, "constitutions ranked by DFT": 32, "forms that DFT began to relax": 9}, "other_forms": [{"form": "[Hg(C₂H₃N₃)₂(H₂O)₂]²⁺", "spin": "singlet", "shape": "seesaw", "donors": {"ring N (like atom 3) of C₂H₃N₃": 2, "H₂O": 2}, "the_ligands'_movable_protons_are_on": {"ring N (like atom 1)": 2}, "free_energy_above_it_with_no_outer_waters_kJ_per_mol": {"ωB97M-V": -12.5, "PBE0-D3(BJ)": -13.6, "r²SCAN-D4": -10.5, "LC-ωPBE-D3(BJ)": -17.1}}, {"form": "[Hg(C₂H₃N₃)₂(H₂O)]²⁺", "spin": "singlet", "shape": "T-shaped", "donors": {"ring N (like atom 3) of C₂H₃N₃": 2, "H₂O": 1}, "the_ligands'_movable_protons_are_on": {"ring N (like atom 1)": 2}, "free_energy_above_it_with_no_outer_waters_kJ_per_mol": {"ωB97M-V": -7.2, "PBE0-D3(BJ)": -10.9, "r²SCAN-D4": -3.2, "LC-ωPBE-D3(BJ)": -14.7}}], "B3LYP-D4_harmonic_wavenumbers_cm⁻¹": "138i 26 30 36 37 44 50 54 56 92 110 130 140 156 162 185 196 224 233 272 280 312 322 341 368 433 634 644 656 667 685 712 719 890 903 909 919 979 980 997 1033 1083 1087 1123 1173 1174 1207 1235 1308 1340 1354 1437 1448 1536 1546 1571 1576 1580 1581 1588 3290 3291 3296 3300 3563 3568 3571 3757 3764 3818 3836 3844", "B3LYP-D4_atoms_Å": "Hg 0.000 0.000 0.000; C 0.981 0.824 -2.855; N 0.489 -0.151 -2.028; C 0.353 -1.237 -2.797; N 0.751 -0.906 -4.020; N 1.150 0.385 -4.081; H 1.202 1.839 -2.532; H -0.015 -2.215 -2.494; C -1.104 -0.916 3.895; N -0.393 0.207 4.197; C 0.085 0.689 3.036; N -0.325 -0.117 2.073; N -1.074 -1.130 2.603; H -1.615 -1.532 4.633; H 0.696 1.581 2.917; O 1.066 2.393 0.408; O -2.253 1.211 -0.443; O -1.438 -2.388 0.076; H 0.774 -1.505 -4.848; H -0.248 0.610 5.124; H 0.335 3.029 0.464; H 1.568 2.669 -0.376; H -2.636 0.864 -1.265; H -2.886 0.954 0.247; H -1.559 -2.221 1.034; H -2.302 -2.199 -0.322", "forms_compared_with_outer_waters": {"about": "Each is from its own search, and as DFT left it. Their free energies are by ωB97M-V and B3LYP-D4's vibrations, since the learned potential's were in doubt here.", "forms": [{"form": "[Hg(C₂H₃N₃)₂(H₂O)₃]²⁺", "spin": "singlet", "shape": "square pyramidal", "donors": {"ring N (like atom 3) of C₂H₃N₃": 1, "ring N (like atom 1) of C₂H₃N₃": 1, "H₂O": 3}, "the_ligands'_movable_protons_are_on": {"ring N (like atom 1)": 1, "ring N (like atom 3)": 1}, "free_energy_kJ_per_mol": 0}, {"form": "[Hg(C₂H₃N₃)₂(H₂O)₄]²⁺", "spin": "singlet", "shape": "octahedral", "donors": {"ring N (like atom 3) of C₂H₃N₃": 1, "ring N (like atom 1) of C₂H₃N₃": 1, "H₂O": 4}, "the_ligands'_movable_protons_are_on": {"ring N (like atom 1)": 1, "ring N (like atom 3)": 1}, "free_energy_kJ_per_mol": 1}, {"form": "[Hg(C₂H₃N₃)₂(H₂O)₂]²⁺", "spin": "singlet", "shape": "seesaw", "donors": {"ring N (like atom 3) of C₂H₃N₃": 2, "H₂O": 2}, "the_ligands'_movable_protons_are_on": {"ring N (like atom 1)": 2}, "free_energy_kJ_per_mol": 6}]}, "its_clusters_with_outer_waters": [{"hydrogen_bonds_given_to_the_outer_waters": 8, "hydrogen_bonds_taken_from_them": 3, "ωB97M-V_charge_on_them_e": 0.36, "B3LYP-D4_bonds_to_the_centre_Å": {"ring N (like atom 1) of C₂H₃N₃": [2.115], "ring N (like atom 3) of C₂H₃N₃": [2.117], "H₂O": [2.558, 2.598, 2.753]}, "ωB97M-V_chemical_potential_less_that_with_no_outer_waters_kJ_per_mol": -16.0}], "the_first_cluster's_B3LYP-D4_atoms_Å": "Hg 0.000 0.000 0.000; C 1.057 -0.151 -2.935; N 0.131 -0.587 -2.030; C -0.758 -1.292 -2.743; N -0.367 -1.275 -4.009; N 0.775 -0.561 -4.150; H 1.916 0.464 -2.677; H -1.649 -1.786 -2.363; C 0.299 1.050 4.043; N 1.208 1.935 3.556; C 1.284 1.703 2.235; N 0.456 0.715 1.938; N -0.172 0.299 3.074; H 0.011 0.981 5.090; H 1.915 2.241 1.531; O 0.432 2.511 -1.043; O -2.333 1.021 0.243; O -1.043 -2.346 0.402; H -0.823 -1.678 -4.862; H 1.749 2.666 4.103; H -0.100 2.978 -0.364; H -0.173 2.429 -1.818; H -2.723 0.981 -0.660; H -2.913 0.432 0.788; H -1.328 -2.321 1.343; H -1.880 -2.306 -0.109; O -1.303 3.441 0.982; H -1.899 4.161 0.728; H -1.799 2.611 0.780; O -1.874 -1.880 2.995; H -1.823 -2.430 3.791; H -1.263 -1.109 3.138; O -1.183 -1.982 -6.545; H -2.101 -1.791 -6.791; H -0.658 -1.232 -6.903; O -3.532 -1.915 -0.884; H -3.838 -1.569 -0.007; H -4.116 -2.659 -1.097; O -3.912 -0.772 1.544; H -4.734 -0.510 2.021; H -3.320 -1.214 2.195; O -3.442 0.471 -2.250; H -4.337 0.819 -2.380; H -3.557 -0.444 -1.897; O -1.404 2.237 -3.094; H -1.272 2.196 -4.069; H -2.067 1.551 -2.879; O -1.059 2.301 -5.854; H -1.916 2.256 -6.305; H -0.514 1.596 -6.273; O 0.516 0.233 -6.844; H 1.258 0.397 -7.446; H 0.913 -0.004 -5.974; O -6.221 -0.038 2.859; H -6.307 0.923 2.960; H -7.025 -0.305 2.386; O 2.627 3.790 4.902; H 2.087 4.498 5.287; H 3.125 3.396 5.660; O 4.038 2.667 6.967; H 4.919 2.374 6.682; H 3.620 1.867 7.323"}], "notes_on_the_results": {"doubts": ["[Hg(C₂H₃N₃)₂(H₂O)₃]²⁺: It has an imaginary wavenumber of 138i cm⁻¹, which was counted as real, so it may not be a minimum."]}, "run_times": ["a search by a learned potential (OrbMol-v2, with a cheap continuum), with single points and forces by B3LYP-D4 in C-PCM water in PySCF (24 atoms): 708 s on 8 vCPUs (AMD EPYC).", "relaxation of the likeliest forms by B3LYP-D4 in C-PCM water, in PySCF, 5 runs (20 to 26 atoms): 205 to 1,588 s each on 8 vCPUs (AMD EPYC).", "a search by a learned potential (OrbMol-v2, with a cheap continuum), with single points by B3LYP-D4 in C-PCM water in PySCF, 2 runs (3 to 8 atoms): 18 to 58 s each on 8 vCPUs (AMD EPYC).", "relaxation of the likeliest forms by B3LYP-D4 in C-PCM water, in PySCF, 2 runs (3 to 8 atoms): 17 to 44 s each on 4 vCPUs (AMD EPYC).", "vibrations by B3LYP-D4 in C-PCM water, in PySCF, 2 runs (3 to 8 atoms): 5 to 62 s each on 4 vCPUs (AMD EPYC).", "def2-TZVPD single points in PySCF, in four functionals in SMD water, and in ωB97M-V also in C-PCM and a vacuum, 11 runs (3 to 24 atoms): 11 to 1,225 s each on 4 vCPUs (AMD EPYC, Intel Xeon).", "vibrations by B3LYP-D4 in C-PCM water, in PySCF, 9 runs (18 to 26 atoms): 334 to 1,100 s each on 16 vCPUs (AMD EPYC, Intel Xeon).", "a search of outer waters by a learned potential (OrbMol-v2, with a cheap continuum), 8 runs (44 to 65 atoms): 694 to 1,680 s each on 32 vCPUs (AMD EPYC, Intel Xeon).", "relaxation with outer waters by B3LYP-D4 in C-PCM water, in PySCF, 6 runs (44 to 60 atoms): 395 to 1,615 s each on 16 vCPUs (AMD EPYC).", "def2-TZVPD single points in PySCF, in three functionals in SMD water, 5 runs (57 to 65 atoms): 791 to 1,768 s each on 32 vCPUs (AMD EPYC).", "vibrations with outer waters by B3LYP-D4 in C-PCM water, in PySCF, 16 runs (44 to 65 atoms): 1,163 to 3,851 s each on 32 vCPUs (AMD EPYC).", "def2-TZVPD single points in PySCF, in three functionals in SMD water, 3 runs (44 atoms): 509 to 604 s each on 16 vCPUs (AMD EPYC).", "a search by a learned potential (OrbMol-v2, with a cheap continuum), with single points and forces by B3LYP-D4 in C-PCM water in PySCF (29 atoms): 740 s on 16 vCPUs (Intel Xeon).", "relaxation of the likeliest forms by B3LYP-D4 in C-PCM water, in PySCF (29 atoms): 1,955 s on 16 vCPUs (AMD EPYC).", "def2-TZVPD single points in PySCF, in four functionals in SMD water, and in ωB97M-V also in C-PCM and a vacuum, 2 runs (26 atoms): 685 to 895 s each on 8 vCPUs (Intel Xeon).", "a search for forms with more bound waters by a learned potential (OrbMol-v2, with a cheap continuum), with single points by B3LYP-D4 in C-PCM water in PySCF (29 atoms): 184 s on 8 vCPUs (Intel Xeon).", "relaxation with outer waters by B3LYP-D4 in C-PCM water, in PySCF, 2 runs (62 to 65 atoms): 871 to 3,696 s each on 32 vCPUs (AMD EPYC, Intel Xeon)."]}